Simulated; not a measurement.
{"formula": "MnPt2Al8", "space_group": "Immm", "property": "electric field gradients and quadrupole couplings", "method": {"name": "r²SCAN", "program": "dft", "known_error": "These runs use the DFT code's usual PAW data, as the ground state did."}, "notes": ["The gradients are for atoms at rest. Vzz is the tensor's principal value of largest size. A coupling is the size of eQVzz/h, for the isotope's tabulated quadrupole moment Q (Stone, IAEA, INDC(NDS)-0833, 2021). A site's number counts its element's sites in the structure's order.", "Spin–orbit coupling is left out, which can move the gradients at and beside Pt. In our tests it moved some heavy elements' by next to nothing, and Bi's in Bi₂Se₃ by over half.", "We haven't compared a gradient at Pt with measurement, so the known error doesn't cover it.", "The gradients are those of the magnetic state, whose order, uneven filling of the orbitals or slight distortion can give a site a gradient or an asymmetry that the structure's symmetry forbids. Where it makes a site's atoms differ, the largest is given. An NQR line leaves out the hyperfine field of that order, which would split it.", "The remaining notes are on the crystal's structure and ground state.", "r²SCAN can give a metal moments that are too large, or that the real one lacks, and can choose the wrong order."], "caution": "Some of these results are doubtful; see the notes after them.", "structure": {"cell": {"a": 3.998, "b": 7.242, "c": 11.546}, "sites": [["Mn", "2a", 0, 0, 0], ["Pt", "4i", 0, 0, 0.3119], ["Al", "4h", 0, 0.2046, 0.5], ["Al", "4j", 0.5, 0, 0.1495], ["Al", "8l", 0, 0.2723, 0.158]], "relaxed_in": "r²SCAN", "starting_structure": "a calculated one from the Alexandria database"}, "values": {"sites": {"Mn": {"Vzz_1e21_V_per_m2": -1.3, "asymmetry": 0.48, "isotope": "55Mn", "quadrupole_coupling_size_MHz": 10.3, "highest_NQR_line_MHz": 2.98}, "Pt": {"Vzz_1e21_V_per_m2": 8.74, "asymmetry": 0.64, "Vzz_axis": "along c"}, "Al1": {"Vzz_1e21_V_per_m2": -1.23, "asymmetry": 0.83, "isotope": "27Al", "quadrupole_coupling_size_MHz": 4.35, "highest_NQR_line_MHz": 1.18}, "Al2": {"Vzz_1e21_V_per_m2": 2.57, "asymmetry": 0.15, "isotope": "27Al", "quadrupole_coupling_size_MHz": 9.11, "highest_NQR_line_MHz": 2.72}, "Al3": {"Vzz_1e21_V_per_m2": 1.29, "asymmetry": 0.38, "isotope": "27Al", "quadrupole_coupling_size_MHz": 4.57, "highest_NQR_line_MHz": 1.33}}}, "ground_state": {"method": "r²SCAN", "program": "dft", "energy_above_hull_meV_per_atom": 77, "magnetic_order": "antiferromagnetic"}, "notes_on_the_results": {"notes": ["By Löwdin's projections in the DFT code, Pt's d orbitals hold 8.99 electrons, and dxy + dx²−y² − (dxz + dyz)/2 − dz² is 0.00, with z along the axis of Vzz. These counts move charge from anions to cations, so they compare only between sites with like neighbours, and to about 0.03 electron. A positive imbalance makes Vzz more positive, but uneven p orbitals, which aren't counted, often outweigh it.", "The gradient at Pt is what is left of large parts that cancel.", "At Mn, Al1, Al2 and Al3, a coarser mesh of k-points may change the gradient by up to a quarter, or by 0.04 × 10²¹ V/m² where it is small.", "Where the asymmetry is near 1, Vzz's sign and axis say little.", "The remaining notes are on the crystal's structure and ground state.", "In its magnetic order, a distortion strains the crystal by up to 0.3%, which is averaged out in the structure that is given."]}, "run_times": {"this_property": ["r²SCAN single point with electric field gradients (22 atoms, 567 k-points, spin-polarised): 75 s on 16 vCPUs (Intel Xeon).", "r²SCAN single point with electric field gradients on a coarser k-mesh as a check (22 atoms, 288 k-points, spin-polarised): 67 s on 16 vCPUs (Intel Xeon).", "r²SCAN single point (22 atoms, 288 k-points, spin-polarised): 64 s on 16 vCPUs (Intel Xeon).", "Together these used 55 vCPU-minutes."]}}